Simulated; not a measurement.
{"formula": "CaAu2Ge2", "space_group": "I4/mmm", "property": "Seebeck coefficient against doping and temperature", "of": {"carriers": "electrons"}, "method": {"name": "Boltzmann equation at a constant relaxation time, on r²SCAN's bands with spin–orbit coupling", "program": "The DFT code and BoltzTraP2 26.3.1", "known_error": "In our tests on six undoped semimetals at 300 K, it had the wrong sign in four, and missed the measured coefficients by 9 to 177 μV/K. In later tests with the DFT code on ScAs and WSi₂, whose bands overlap by over 1 eV, it had the right signs, and missed their small coefficients by up to 7 μV/K. Our only test on a doped crystal whose bands overlap by over 0.1 eV in r²SCAN was Cu₃SbSe₄, which is really a semiconductor, and there it missed measured coefficients by up to 340 μV/K."}, "notes": ["Each mass is that of one parabolic band with as many electrons and the same conductivity or Seebeck coefficient. Those are of the electrons alone, and count the undoped crystal's own among them.", "The values without an axis are for grains of all orientations side by side.", "While one sign of carrier conducts, the coefficient depends on how the relaxation time changes with energy, and not on its length. The second set of values has scattering in proportion to the density of states, which in doped crystals missed measurements by more, nearly always falling short, and sometimes had the wrong sign. Among undoped semimetals it had the measured sign in CoSi, NbP, NbAs, TaAs and ScAs, but on r²SCAN's bands not in Fe₂VAl.", "Doping only moves the Fermi level in the static crystal's bands, which is crude at 10²¹ per cm³. Phonon drag and polarons are left out, and whether the crystal can be so doped or so heated isn't calculated."], "caution": "Some of these results are doubtful; see the notes after them.", "values": {"seebeck_coefficient_microvolt_per_K": null}, "structure": {"cell": {"a": 4.456, "c": 10.295}, "sites": [["Ca", "2a", 0, 0, 0], ["Au", "4d", 0, 0.5, 0.25], ["Ge", "4e", 0, 0, 0.3818]], "relaxed_in": "r²SCAN", "starting_structure": "a measured one from the Crystallography Open Database"}, "ground_state": {"method": "r²SCAN", "program": "dft", "energy_above_hull_meV_per_atom": 40, "magnetic_order": "none"}, "notes_on_the_results": {"notes": ["The interpolation misses further points by about 18 meV, which is more than our check allows. So the figures are only a guide, and aren't counted as this crystal's values.", "The undoped crystal's own electrons and holes change the coefficient by 10 μV/K or more up to 10²¹ per cm³ at 300 K, up to 10²¹ at 600 K and up to 10²¹ at 900 K, and the second set's often at heavier doping and lower temperature too. Those values, of which some even have their sign reversed, hang on the overlap, and on giving electrons and holes the same relaxation time. r²SCAN can close a real gap.", "The bands have an overlap of 3.18 eV, against an overlap of 3.09 eV without spin–orbit coupling. A narrow gap or an overlap can change much with the method, and these results with it.", "Within 0.3 eV of their bottom, the conduction bands have minima at the zone-boundary point k = (0.5, 0.5, 0.5) (2 valleys). Here k is in the reciprocal axes of the conventional cell. Valleys with a barrier of under 15 meV between them count as one.", "BoltzTraP2 interpolated the bands from 799 k-points that symmetry leaves distinct, and misses further points in and around the overlap by about 18 meV.", "If the real crystal has a gap, even HSE06 may leave it too narrow or closed, since the structure was relaxed without one, which can move the bonds that set it.", "The undoped values hang on the overlap, and the coefficient above all on the assumption that electrons and holes have the same relaxation time. At 300, 600 and 900 K the two sets disagree even in its sign, so the bands alone don't settle it.", "No doping that was calculated gives the coefficient the carriers' own sign, so they have no power factor."]}, "run_times": {"this_property": ["r²SCAN+SOC single point with band energies, 4 runs (5 atoms, 512 k-points): from 11 s (bands at 48 k-points) to 28 s (bands at 268 k-points) on 16 vCPUs (AMD EPYC), summing to 83 s.", "BoltzTraP2, band interpolation and Boltzmann transport (5 atoms, 8 bands, 799 irreducible k-points): 29 s on 4 vCPUs (AMD EPYC).", "BoltzTraP2, band interpolation and search for valleys (5 atoms, 8 bands, 799 irreducible k-points): 22 s on 4 vCPUs (AMD EPYC).", "Together these used 26 vCPU-minutes."]}}